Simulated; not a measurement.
{"material": "amorphous Si₈₄C₁₆ at 2.512 g/cm³", "nominal_atomic_percent": {"C": 16.0, "Si": 84.0}, "how_its_cells_were_made": "Learned potentials (NEPs) cooled 6 melts of about 100 atoms (starting temperature 2600 to 3400 K) at 6.3 to 110 K/ps, at the stated density. Of several coolings of each, the amorphous one of lowest energy was annealed by the learned potential PET-MAD. The amorphous ones were 1 from NEP89 and 5 from the NEP fitted to PBEsol. VASP, in r²SCAN+rVV10 without spin, then relaxed each glass's atoms at 0 K. Springs hindered gas molecules from forming while it was hot. The density is an input. So fast a quench leaves far more dangling bonds than a real film has, and the composition may really crystallise or unmix.", "cell": "Number 1 of 6. One cell's values scatter about the glass's.", "atoms_in_the_cell": {"C": 16, "Si": 84}, "structure": {"method": "A learned potential's quench, last relaxed in r²SCAN+rVV10 by our DFT code.", "cubic_cell_side_angstrom": 11.903, "positions_angstrom": {"C": [[3.0, 5.5, 0.96], [2.71, 0.66, 1.21], [4.24, 1.28, 10.62], [1.32, 6.44, 3.3], [1.44, 6.08, 10.33], [5.96, 5.67, 1.06], [0.01, 5.03, 0.96], [4.35, 7.41, 10.89], [4.59, 5.19, 3.62], [1.81, 3.31, 2.68], [4.11, 8.02, 2.1], [1.92, 3.08, 11.47], [4.51, 3.0, 1.28], [4.34, 10.35, 11.74], [1.83, 8.24, 0.58], [4.53, 4.42, 10.46]], "Si": [[7.88, 10.61, 0.81], [5.37, 6.64, 2.6], [0.8, 9.46, 1.61], [3.69, 8.62, 0.26], [1.26, 10.7, 10.61], [3.83, 4.95, 8.73], [5.8, 2.35, 5.4], [10.21, 4.14, 3.38], [7.79, 10.92, 5.0], [4.14, 1.18, 4.27], [9.8, 3.04, 7.63], [4.27, 1.53, 8.69], [11.22, 9.26, 7.21], [8.87, 11.54, 8.99], [0.13, 5.76, 8.95], [9.21, 8.28, 3.77], [9.12, 6.22, 2.45], [4.09, 5.94, 5.35], [8.08, 5.46, 10.32], [1.89, 10.61, 5.55], [7.88, 1.26, 5.52], [1.13, 3.01, 6.26], [4.21, 9.8, 2.77], [6.08, 2.83, 7.93], [6.22, 3.78, 1.46], [0.81, 7.73, 11.0], [7.61, 6.38, 0.58], [5.38, 10.41, 10.12], [5.53, 11.08, 1.19], [2.54, 3.07, 8.12], [4.11, 10.8, 4.82], [2.99, 6.99, 9.58], [11.01, 6.69, 1.11], [5.99, 0.67, 11.07], [3.45, 4.23, 2.27], [7.01, 7.43, 4.21], [6.58, 7.26, 7.97], [8.04, 1.58, 7.86], [4.48, 11.18, 8.1], [10.53, 3.71, 1.11], [9.21, 9.33, 5.99], [10.29, 8.11, 11.15], [2.23, 11.12, 2.31], [5.47, 7.89, 5.98], [9.58, 11.82, 11.42], [11.05, 1.4, 0.98], [9.59, 5.09, 6.51], [1.67, 8.93, 9.05], [0.23, 5.21, 6.55], [1.74, 6.53, 5.18], [11.2, 10.15, 11.85], [6.17, 4.06, 3.87], [7.67, 9.61, 7.77], [2.2, 10.9, 7.84], [3.15, 11.8, 11.47], [5.54, 5.14, 7.15], [10.98, 3.7, 9.51], [1.98, 2.21, 4.21], [1.55, 4.91, 11.8], [7.85, 8.51, 11.56], [10.61, 7.67, 8.86], [4.52, 5.78, 11.76], [0.73, 0.37, 9.07], [9.3, 3.67, 11.1], [9.84, 1.99, 4.45], [8.73, 6.45, 8.27], [4.36, 1.24, 1.92], [11.15, 1.63, 6.38], [2.48, 7.02, 1.9], [6.3, 3.99, 10.0], [5.76, 10.25, 6.33], [3.81, 2.95, 11.38], [8.07, 5.32, 4.59], [0.56, 4.77, 2.76], [0.9, 0.13, 4.0], [0.71, 8.62, 5.44], [10.88, 11.59, 7.73], [10.62, 0.28, 3.04], [1.48, 2.09, 1.12], [7.3, 2.57, 11.58], [11.9, 7.91, 3.19], [1.09, 2.57, 9.84], [8.89, 10.48, 2.92], [5.94, 8.14, 10.07]]}}, "density": {"method": "It's an input.", "g_per_cm3": 2.51}, "pressure": {"method": "The static pressure at that density, in r²SCAN+rVV10 by our DFT code.", "known_error": "It was within 1.5 GPa of VASP's in 19 films. It depends on the quench, and isn't a prediction of a deposited film's stress.", "gpa": -0.8}, "thermal_conductivity": {"method": "Calculated by the harmonic theory of Allen and Feldman, in r²SCAN+rVV10 without spin, by our plane-wave PAW DFT code. That relaxed the cell's atoms again at its volume, to 0.003 eV/Å, and found its force constants by perturbation theory, at 500 eV and the k-point (¼, ¼, ¼). They were interpolated to 4×4×4 wavevectors. The long-ranged forces of the Born charges are left out in this cell, where the filled and empty levels at that k-point, which may be a defect's, lie within 0.5 eV, and the levels there are smeared by 0.05 eV. A mode's diffusivity sums its couplings to the others by the heat flux, and we gave that sum's delta function a Gaussian's standard deviation of 1.2 meV, which is four spacings of the lower half of the modes. The modes have Bose–Einstein statistics, and the structure is frozen at every temperature. Anharmonicity, the long free paths of sound waves, any electrons' heat and a film's interfaces are left out.", "known_error": "It failed its check, and can read far too low. For 17 films of silicon nitride, silicon and carbon at room temperature, it gave a median 0.7 of the measured value, and 0.4 to 1.0 for eight in ten. It told them apart no better than one constant does. Hydrogenated silicon came out at a third of the measured value, and a bulk diamond-like carbon at under a tenth. Three carbon films read 0.8 to 1.5 at room temperature, and 0.4 to 0.9 at 100 K.", "cautions": ["Some of these results are doubtful; see the notes after them."], "at_300_k_w_per_m_k": 0.746, "along_x_y_and_z_at_300_k_w_per_m_k": [0.688, 0.85, 0.699], "by_temperature_w_per_m_k": {"100 K": 0.401, "150 K": 0.557, "200 K": 0.652, "250 K": 0.709, "300 K": 0.746, "400 K": 0.787, "500 K": 0.808, "600 K": 0.82}, "notes_on_the_results": {"cautions": ["In this cell, halving or doubling the Gaussian changes the value at 100 K by 10%."]}}, "run_times": ["r²SCAN+rVV10 relaxation, perturbation theory and Allen–Feldman sums in our DFT code (100 atoms): 666 s on 16 vCPUs (AMD EPYC)."]}